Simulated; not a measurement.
{"formula": "K3Cd2Cl7", "space_group": "I4/mmm", "property": "electric field gradients and quadrupole couplings", "method": {"name": "r²SCAN+rVV10", "program": "dft", "known_error": "In our tests on 74 crystals, 83 quadrupole couplings of various elements lay typically 10% from the measured ones, and within 25% four times in five, though small ones can be far off."}, "notes": ["The gradients are for atoms at rest. Vzz is the tensor's principal value of largest size. A coupling is the size of eQVzz/h, for the isotope's tabulated quadrupole moment Q (Stone, IAEA, INDC(NDS)-0833, 2021). A site's number counts its element's sites in the structure's order.", "The remaining notes are on the crystal's structure and ground state.", "The gap of a halide in r²SCAN+rVV10 is typically 25 to 35% too narrow, by our tests."], "structure": {"cell": {"a": 5.159, "c": 25.542}, "sites": [["K", "2a", 0, 0, 0], ["K", "4e", 0, 0, 0.1789], ["Cd", "4e", 0, 0, 0.3973], ["Cl", "2b", 0, 0, 0.5], ["Cl", "4e", 0, 0, 0.2979], ["Cl", "8g", 0, 0.5, 0.0966]], "relaxed_in": "r²SCAN+rVV10", "starting_structure": "a calculated one from the Alexandria database"}, "values": {"sites": {"K1": {"Vzz_1e21_V_per_m2": 0.29, "asymmetry": 0.0, "isotope": "39K", "quadrupole_coupling_size_MHz": 0.424, "highest_NQR_line_MHz": 0.212}, "K2": {"Vzz_1e21_V_per_m2": -1.11, "asymmetry": 0.0, "isotope": "39K", "quadrupole_coupling_size_MHz": 1.62, "highest_NQR_line_MHz": 0.808}, "Cd": {"Vzz_1e21_V_per_m2": -2.95, "asymmetry": 0.0}, "Cl1": {"Vzz_1e21_V_per_m2": 11.3, "asymmetry": 0.0, "Vzz_axis": "along c (towards a neighbouring Cd)", "isotope": "35Cl", "quadrupole_coupling_size_MHz": 22.2, "highest_NQR_line_MHz": 11.1}, "Cl2": {"Vzz_1e21_V_per_m2": 7.77, "asymmetry": 0.0, "Vzz_axis": "along c (towards a neighbouring Cd)", "isotope": "35Cl", "quadrupole_coupling_size_MHz": 15.3, "highest_NQR_line_MHz": 7.67}, "Cl3": {"Vzz_1e21_V_per_m2": 10.4, "asymmetry": 0.14, "Vzz_axis": "at right angles to c (towards a neighbouring Cd)", "isotope": "35Cl", "quadrupole_coupling_size_MHz": 20.5, "highest_NQR_line_MHz": 10.3}}}, "ground_state": {"method": "r²SCAN+rVV10", "program": "dft", "energy_above_hull_meV_per_atom": 49, "magnetic_order": "none"}, "notes_on_the_results": {"notes": ["By Löwdin's projections, Cl1's p orbital along the axis of Vzz holds 1.82 electrons, and the two across it 1.96 each on average; Cl2's p orbital along the axis of Vzz holds 1.84 electrons, and the two across it 1.95 each on average; Cl3's p orbital along the axis of Vzz holds 1.82 electrons, and the two across it 1.96 each on average. These counts move charge from anions to cations, so they compare only between sites with like neighbours, and to about 0.03 electron. In our tests an imbalance of under 0.2 electron followed the gradient poorly."]}, "run_times": {"this_property": ["r²SCAN+rVV10 single point with electric field gradients (12 atoms, 100 k-points): 32 s on 4 vCPUs (Intel Xeon).", "r²SCAN+rVV10 single point (12 atoms, 100 k-points): 40 s on 4 vCPUs (Intel Xeon).", "Together these used 4.8 vCPU-minutes."]}}